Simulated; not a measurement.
{"formula": "AlVTe2O8", "space_group": "P2_1/c", "property": "each d shell's own U and V, and the gap and moments with them", "method": {"name": "linear response for U and V in r²SCAN, starting from the crystal as relaxed in r²SCAN+rVV10", "program": "dft", "settings": {"element": "V"}, "run_in": "r²SCAN+U+V", "as_run": ["The DFT code calculated U and V by linear response in r²SCAN, without spin and with no atom moved, and repeated that until they were self-consistent."], "by_quantity": ["band gap: r²SCAN with its own U and V"], "in_general": "U, the repulsion within a d shell, and V, that with the ligands' p shells, come from their occupations' response to shifted levels, self-consistently in r²SCAN, on the ground state's structure and magnetic order. A U belongs to its functional and orbitals, here the 2+ ions'. Gaps missed measured ones by 0.4 eV on average in chlorides, bromides and chalcogenides, and 1 in oxides. MnF₂'s is over 3 eV too narrow. The DFT code calculates the states, their responses and each U and V. Our own scripts take means, gaps and orbitals' shares from its outputs, and the middle of any V that it gives only as a range.", "caveats": ["U and V are calculated, but the orbitals on which they act were chosen here partly for giving gaps nearer to some measured ones, perhaps including this crystal's."]}, "notes": ["The DFT code calculated U and V by linear response in r²SCAN, without spin and with no atom moved, and repeated that until they were self-consistent."], "values": {"mean_U_by_linear_response_in_r²SCAN_in_eV": 6.54, "mean_V_to_the_ligands_by_linear_response_in_r²SCAN_in_eV": 1.53, "band_gap_by_r²SCAN+U+V_in_eV": 3.81, "band_gap_by_r²SCAN+U_with_its_own_U_and_no_V_in_eV": 3.37, "largest_moment_of_an_atom_by_r²SCAN+U+V_in_μB": 0}, "structure": {"cell": {"a": 7.846, "b": 4.8, "c": 17.574, "beta": 113.23}, "sites": [["Al", "4e", 0.011, 0.2498, 0.1758], ["V", "4e", 0.2766, 0.2272, 0.4288], ["Te", "4e", 0.205, 0.6723, 0.0675], ["Te", "4e", 0.3339, 0.7373, 0.7796], ["O", "4e", 0.0332, 0.0798, 0.5796], ["O", "4e", 0.0989, 0.0449, 0.9008], ["O", "4e", 0.0991, 0.5689, 0.2501], ["O", "4e", 0.2226, 0.5675, 0.8624], ["O", "4e", 0.2342, 0.0769, 0.2148], ["O", "4e", 0.3335, 0.1094, 0.5336], ["O", "4e", 0.3738, 0.6116, 0.1795], ["O", "4e", 0.4522, 0.1234, 0.9196]], "relaxed_in": "r²SCAN+rVV10", "starting_structure": "a measured one from the Crystallography Open Database"}, "notes_on_the_results": {"notes": ["U: V 6.54 eV. V: V–O 1.53 eV at 1.62 Å and 1.48 eV at 1.81 Å, with 1.51 to 1.60 eV at lengths between.", "Raising the d levels of one V atom drives electrons out of its shell at 0.435 per eV with the potential held, and at 0.120 once the other electrons have responded. U is roughly the difference of those two rates' reciprocals.", "Occupations of the natural d orbitals, out of 1: V, 3.02 electrons, 0.38, 0.33, 0.31, 0.26, 0.24 of each spin.", "Band gap: U and V give 3.81 eV, the same U alone gives 3.37 eV, and plain r²SCAN gives 2.94 eV.", "Within 0.3 eV of the k-mesh's band edges, the valence band is 75% O p and 10% Te p, and the conduction band 43% V d, 32% Te p and 14% O p. Here d is counted on the 2+ ions' orbitals."]}, "run_times": {"this_calculation": ["r²SCAN+U+V self-consistent Hubbard parameters by DFPT with ground states and bands (48 atoms, 4 k-points, 4-point q-mesh): 17 min on 60 vCPUs (AMD EPYC)."]}}